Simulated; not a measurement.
{"formula": "MgAl2SnO6", "space_group": "R3", "property": "electric field gradients and quadrupole couplings", "method": {"name": "r²SCAN", "program": "dft", "known_error": "In our tests on 74 crystals, 83 quadrupole couplings of various elements lay typically 10% from the measured ones, and within 25% four times in five, though small ones can be far off."}, "notes": ["The gradients are for atoms at rest. Vzz is the tensor's principal value of largest size. A coupling is the size of eQVzz/h, for the isotope's tabulated quadrupole moment Q (Stone, IAEA, INDC(NDS)-0833, 2021). A site's number counts its element's sites in the structure's order.", "Spin–orbit coupling is left out, which can move the gradients at and beside Sn. In our tests it moved some heavy elements' by next to nothing, and Bi's in Bi₂Se₃ by over half.", "The remaining notes are on the crystal's structure and ground state.", "The gap in r²SCAN is typically 20 to 30% too narrow, by our tests."], "values": {"sites": {"Mg": {"Vzz_1e21_V_per_m2": 0.98, "asymmetry": 0.0, "isotope": "25Mg", "quadrupole_coupling_size_MHz": 4.72, "highest_NQR_line_MHz": 1.42}, "Al1": {"Vzz_1e21_V_per_m2": 0.73, "asymmetry": 0.0, "Vzz_axis": "along c", "isotope": "27Al", "quadrupole_coupling_size_MHz": 2.6, "highest_NQR_line_MHz": 0.779}, "Al2": {"Vzz_1e21_V_per_m2": 0.24, "asymmetry": 0.0, "Vzz_axis": "along c", "isotope": "27Al", "quadrupole_coupling_size_MHz": 0.836, "highest_NQR_line_MHz": 0.251}, "Sn": {"Vzz_1e21_V_per_m2": 5.67, "asymmetry": 0.0}, "O1": {"Vzz_1e21_V_per_m2": -6.62, "asymmetry": 0.78, "isotope": "17O", "quadrupole_coupling_size_MHz": 4.1, "highest_NQR_line_MHz": 1.12}, "O2": {"Vzz_1e21_V_per_m2": -4.17, "asymmetry": 0.15, "isotope": "17O", "quadrupole_coupling_size_MHz": 2.58, "highest_NQR_line_MHz": 0.771}}}, "structure": {"cell": {"a": 5.011, "c": 13.394}, "sites": [["Mg", "3a", 0, 0, 0], ["Al", "3a", 0, 0, 0.2129], ["Al", "3a", 0, 0, 0.7097], ["Sn", "3a", 0, 0, 0.5016], ["O", "9b", 0.049, 0.3479, 0.7794], ["O", "9b", 0.0532, 0.704, 0.279]], "relaxed_in": "r²SCAN", "starting_structure": "a calculated one from the Alexandria database"}, "ground_state": {"method": "r²SCAN", "program": "dft", "energy_above_hull_meV_per_atom": 69, "magnetic_order": "none"}, "notes_on_the_results": {"notes": ["By Löwdin's projections, Al1's p orbital along the axis of Vzz holds 0.44 electrons, and the two across it 0.43 each on average; Al2's p orbital along the axis of Vzz holds 0.43 electrons, and the two across it 0.44 each on average. These counts move charge from anions to cations, so they compare only between sites with like neighbours, and to about 0.03 electron. In our tests an imbalance of under 0.2 electron followed the gradient poorly."]}, "run_times": {"this_property": ["r²SCAN single point with electric field gradients (10 atoms, 432 k-points): 13 s on 4 vCPUs (AMD EPYC).", "r²SCAN single point (10 atoms, 432 k-points): 20 s on 4 vCPUs (AMD EPYC).", "Together these used 2.2 vCPU-minutes."]}}